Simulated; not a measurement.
{"formula": "Ta3NbRu2", "space_group": "Cmmm", "property": "Mössbauer parameters", "of": {"nucleus": "99Ru"}, "method": {"name": "r²SCAN", "program": "dft", "known_error": "In our tests its isomer shifts missed 11 measured ones by 0.06 mm/s on average, of a range of 1.9."}, "notes": ["The parameters are for atoms at rest. Velocities are for the γ ray of 89.4 keV. The coupling is eQVzz, for the excited level's tabulated quadrupole moment Q of +231 mb (Stone, IAEA, INDC(NDS)-0833, 2021).", "The isomer shift is against Ru metal, from the density at the nucleus by a straight line that is fitted to the measured shifts of 11 sites. Four of those are complex ions, which we calculated in salts of our own choice. We haven't compared this nucleus's calculated couplings with measured ones.", "Spin–orbit coupling is left out, which can move the gradients at and beside Ta. In our tests it moved some heavy elements' by next to nothing, and Bi's in Bi₂Se₃ by over half."], "values": {"sites": {"Ru": {"isomer_shift_mm_per_s": -0.01, "quadrupole_coupling_mm_per_s": 0.46, "Vzz_1e21_V_per_m2": 5.99, "asymmetry": 0.05, "Vzz_axis": "along c"}}}, "structure": {"cell": {"a": 4.514, "b": 13.656, "c": 3.176}, "sites": [["Ta", "2a", 0, 0, 0], ["Ta", "4i", 0, 0.3325, 0], ["Nb", "2c", 0.5, 0, 0.5], ["Ru", "4j", 0, 0.17, 0.5]], "relaxed_in": "r²SCAN", "starting_structure": "a calculated one from the Alexandria database"}, "ground_state": {"method": "r²SCAN", "program": "dft", "energy_above_hull_meV_per_atom": 0, "magnetic_order": "none"}, "notes_on_the_results": {"notes": ["By Löwdin's projections, Ru's d orbitals hold 7.30 electrons, and dxy + dx²−y² − (dxz + dyz)/2 − dz² is +0.04, with z along the axis of Vzz. These counts move charge from anions to cations, so they compare only between sites with like neighbours, and to about 0.03 electron. A positive imbalance makes Vzz more positive, but uneven p orbitals, which aren't counted, often outweigh it."]}, "run_times": {"this_property": ["r²SCAN single point with electric field gradients (6 atoms, 3,888 k-points): 16 s on 16 vCPUs (AMD EPYC).", "r²SCAN single point with electric field gradients (6 atoms, 1,920 k-points): 28 s on 4 vCPUs (AMD EPYC).", "r²SCAN single point (6 atoms, 936 k-points): 19 s on 4 vCPUs (AMD EPYC).", "Together these used 7.4 vCPU-minutes."]}}